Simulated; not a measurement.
{"formula": "C7H12CuN5S3", "space_group": "P2_1/m", "property": "electric field gradients and quadrupole couplings", "method": {"name": "r²SCAN+rVV10", "program": "dft", "known_error": "In our tests on 74 crystals, 83 quadrupole couplings of various elements lay typically 10% from the measured ones, and within 25% four times in five, though small ones can be far off."}, "notes": ["The gradients are for atoms at rest. Vzz is the tensor's principal value of largest size. A coupling is the size of eQVzz/h, for the isotope's tabulated quadrupole moment Q (Stone, IAEA, INDC(NDS)-0833, 2021). A site's number counts its element's sites in the structure's order.", "Our tests had no ²H, and no ¹⁴N in a molecule. Where water or a CH₃, NH₃ or NH₄ group turns, a measured coupling is an average, and can be far smaller.", "The remaining notes are on the crystal's structure and ground state.", "r²SCAN+rVV10 puts Cu's and Ag's filled d levels too high, so such a compound's gap is typically 0.6 to 1.1 eV too narrow, and can close."], "values": {"sites": {"Cu": {"Vzz_1e21_V_per_m2": 11.0, "asymmetry": 0.22, "Vzz_axis": "at 89° to its shortest bond (to N)", "isotope": "63Cu", "quadrupole_coupling_size_MHz": 58.4, "highest_NQR_line_MHz": 29.4}, "C1": {"Vzz_1e21_V_per_m2": -3.42, "asymmetry": 0.1}, "C2": {"Vzz_1e21_V_per_m2": 3.31, "asymmetry": 0.36}, "C3": {"Vzz_1e21_V_per_m2": 2.75, "asymmetry": 0.35}, "C4": {"Vzz_1e21_V_per_m2": 3.3, "asymmetry": 0.41}, "N1": {"Vzz_1e21_V_per_m2": -2.23, "asymmetry": 0.11, "isotope": "14N", "quadrupole_coupling_size_MHz": 1.1, "highest_NQR_line_MHz": 0.857}, "N2": {"Vzz_1e21_V_per_m2": -8.22, "asymmetry": 0.31, "isotope": "14N", "quadrupole_coupling_size_MHz": 4.06, "highest_NQR_line_MHz": 3.36}, "N3": {"Vzz_1e21_V_per_m2": -8.36, "asymmetry": 0.25, "isotope": "14N", "quadrupole_coupling_size_MHz": 4.13, "highest_NQR_line_MHz": 3.35}, "H1": {"Vzz_1e21_V_per_m2": 2.68, "asymmetry": 0.04, "isotope": "2H", "quadrupole_coupling_size_MHz": 0.185, "highest_NQR_line_MHz": 0.141}, "H2": {"Vzz_1e21_V_per_m2": 2.69, "asymmetry": 0.05, "isotope": "2H", "quadrupole_coupling_size_MHz": 0.186, "highest_NQR_line_MHz": 0.142}, "H3": {"Vzz_1e21_V_per_m2": 3.35, "asymmetry": 0.17, "isotope": "2H", "quadrupole_coupling_size_MHz": 0.231, "highest_NQR_line_MHz": 0.183}, "H4": {"Vzz_1e21_V_per_m2": 2.69, "asymmetry": 0.04, "isotope": "2H", "quadrupole_coupling_size_MHz": 0.186, "highest_NQR_line_MHz": 0.141}, "H5": {"Vzz_1e21_V_per_m2": 2.71, "asymmetry": 0.04, "isotope": "2H", "quadrupole_coupling_size_MHz": 0.187, "highest_NQR_line_MHz": 0.142}, "H6": {"Vzz_1e21_V_per_m2": 3.48, "asymmetry": 0.18, "isotope": "2H", "quadrupole_coupling_size_MHz": 0.24, "highest_NQR_line_MHz": 0.191}, "S1": {"Vzz_1e21_V_per_m2": 20.0, "asymmetry": 0.03, "isotope": "33S", "quadrupole_coupling_size_MHz": 33.6, "highest_NQR_line_MHz": 16.8}, "S2": {"Vzz_1e21_V_per_m2": 21.4, "asymmetry": 0.08, "isotope": "33S", "quadrupole_coupling_size_MHz": 36.0, "highest_NQR_line_MHz": 18.0}}}, "structure": {"cell": {"a": 5.918, "b": 14.506, "c": 6.945, "beta": 101.44}, "sites": [["Cu", "2e", 0.1602, 0.25, 0.2601], ["C", "2e", 0.6909, 0.25, 0.005], ["C", "4f", 0.0204, 0.1128, 0.7411], ["C", "4f", 0.1412, 0.0336, 0.2771], ["C", "4f", 0.2126, 0.0402, 0.7943], ["N", "2e", 0.8361, 0.25, 0.1504], ["N", "4f", 0.0821, 0.5451, 0.8004], ["N", "4f", 0.1847, 0.5553, 0.317], ["H", "4f", 0.0059, 0.1562, 0.8666], ["H", "4f", 0.0456, 0.1569, 0.6197], ["H", "4f", 0.1535, 0.609, 0.8122], ["H", "4f", 0.3246, 0.0545, 0.9356], ["H", "4f", 0.3172, 0.0352, 0.6819], ["H", "4f", 0.3435, 0.5806, 0.3733], ["S", "2e", 0.5021, 0.25, 0.8033], ["S", "4f", 0.3452, 0.119, 0.3185]], "relaxed_in": "r²SCAN+rVV10", "starting_structure": "a measured one from the Crystallography Open Database"}, "ground_state": {"method": "r²SCAN+rVV10", "program": "dft", "energy_above_hull_meV_per_atom": 140, "magnetic_order": "none"}, "notes_on_the_results": {"notes": ["By Löwdin's projections, Cu's d orbitals hold 9.76 electrons, and dxy + dx²−y² − (dxz + dyz)/2 − dz² is −0.07, with z along the axis of Vzz. These counts move charge from anions to cations, so they compare only between sites with like neighbours, and to about 0.03 electron. A positive imbalance makes Vzz more positive, but uneven p orbitals, which aren't counted, often outweigh it."]}, "run_times": {"this_property": ["r²SCAN+rVV10 single point with electric field gradients (56 atoms, 80 k-points): 21 s on 16 vCPUs (AMD EPYC).", "r²SCAN+rVV10 single point (56 atoms, 80 k-points): 40 s on 16 vCPUs (AMD EPYC).", "Together these used 16 vCPU-minutes."]}}